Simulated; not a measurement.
{"formula": "WPdB", "space_group": "Cmcm", "property": "plasma frequency and Fermi velocity", "method": {"name": "r²SCAN", "program": "The DFT code and BoltzTraP2 26.3.1", "known_error": "In our tests on 28 metals, its plasma frequencies missed the measured ones by 13% in the median and were mostly too high, most of all in the magnets Fe and FeSn, at 1.7 and 2.6 times the measured."}, "notes": ["BoltzTraP2 interpolated the bands from 472 irreducible k-points. The sums over the Fermi surface are at 300 K, without spin–orbit coupling. The plasma frequency is Drude's, unscreened. All electrons are taken to have one mean free path λ, which isn't calculated. Correlations that make electrons heavier are left out."], "structure": {"cell": {"a": 3.296, "b": 13.862, "c": 3.111}, "sites": [["W", "4c", 0, 0.0835, 0.25], ["Pd", "4c", 0, 0.3034, 0.25], ["B", "4c", 0, 0.4673, 0.25]], "relaxed_in": "r²SCAN", "starting_structure": "a calculated one, made by putting other elements into a structure from the Materials Project or the Crystallography Open Database and relaxing it with the learned potential PET-OMat"}, "values": {"plasma_frequency_eV": 5.13, "rms_fermi_velocity_1e5_m_per_s": 5.53, "resistivity_times_mean_free_path_1e-16_ohm_m2": 11.9, "lowest_plasma_frequency_eV": 3.75, "highest_plasma_frequency_eV": 6.1, "resistivity_times_mean_free_path_along_best_axis_1e-16_ohm_m2": 8.36, "resistivity_times_mean_free_path_along_worst_axis_1e-16_ohm_m2": 20.9}, "ground_state": {"method": "r²SCAN", "program": "dft", "energy_above_hull_meV_per_atom": 68, "magnetic_order": "none"}, "notes_on_the_results": {"notes": ["The plasma frequency is 6.10 eV along c, 5.26 along a and 3.75 along b, with a root mean square of 5.13. On their own k-mesh, these sums have 0.39 states per eV and atom at the Fermi level.", "The resistivity times λ is 8.36 × 10⁻¹⁶ Ω m² along c, 11.8 along a and 20.9 along b, with a harmonic mean of 11.9."]}, "run_times": {"this_property": ["r²SCAN single point with band energies, 2 runs (6 atoms, 576 k-points): 15 s (bands at 194 k-points) and 21 s (bands at 320 k-points) on 4 vCPUs (AMD EPYC).", "r²SCAN single point with band energies (6 atoms, 576 k-points, bands at 472 k-points): 8 s on 16 vCPUs (AMD EPYC).", "BoltzTraP2, band interpolation and Boltzmann transport, 2 runs (6 atoms, 5 bands): 12 s (194 irreducible k-points) and 12 s (472 irreducible k-points) on 4 vCPUs (AMD EPYC).", "Together these used 6.1 vCPU-minutes."]}}